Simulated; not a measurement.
{"fragment": "TiH(NH2)Cl", "formula": "TiH3NCl", "face": "TiN(100)", "about": "Part of a network of reactions for the thermal atomic layer deposition of TiN on itself. The slab was cut from the crystal at rev-vdW-DF2's lattice (a = 4.230 Å), and is 6.4 Å thick, with its lowest 50% of atoms held and N and Ti outermost. In rev-vdW-DF2 it had the lowest surface energy of 6 endings with the film's own formula, of 6 low-index faces that aren't polar, each in its smallest cell. In rev-vdW-DF2's tests of this slab with Cl, CO and an adatom, a finer k-mesh than the energies' moved an energy of adsorption by up to 0.03 eV (1.4%), a wider cell (where the site was the same) by 0.010 eV (0.5%), and more held layers by 0.12 eV (6.2%), where the percentages are of those energies' mean size. Its low work function can bring the program's warning of density in the vacuum, but 7.5 Å more vacuum moved the energies of NH₃, NH₂ and Br by under 0.001 eV (0.1% of their binding). Vibrations are taken on a rigid slab, so by the reduced mass the stretch of a bond to one of its N, other than H's, can be a quarter or more too low.", "method": "Plane-wave PAW DFT. rev-vdW-DF2 made the structures and vibrations, from starts that learned potentials proposed, and r²SCAN+rVV10, optB88-vdW and RPBE are single points on those structures. optB88-vdW is close kin to rev-vdW-DF2, so their agreement shows little, and RPBE has no dispersion, so it binds large fragments too weakly. A star marks what is adsorbed. Each fragment is alone in its cell on a clean face, where a film that grows is crowded and rough. Energies are electronic, with no zero-point energy unless they say so. The slab is Ti48N48, with its lowest 48 atoms held, in a cell of 1.07 nm² by 22.5 Å, with a dipole correction. Its k-mesh is 2×2 shifted for structures and 3×3 for energies, which are extrapolated from a Gaussian smearing of 0.2 eV. Each energy had a search for lower electronic states. rev-vdW-DF2's also tested for a magnet, and the other methods have spin only where it found one. Free molecules and solids were relaxed in rev-vdW-DF2 too, in cells and meshes of their own, and each method has one cutoff for them and the slab. Atoms count as bonded within 1.22 times the sum of their covalent radii plus 0.1 Å, and hollows of different stacking aren't told apart. Wavenumbers are with the slab held still, so by the reduced mass the stretch of a bond to one of its atoms is too low, by up to about half where that atom is much the lighter.", "search": "The learned potential PET-MAD relaxed 112 starts, which were made by docking it at random sites. It then tried 64 changes to the lowest. Another learned potential relaxed 144 more starts. DFT relaxed 5 of the proposed structures.", "known_errors": ["Against 9 binding energies of H, O and small molecules on Ru, Rh and Ir, derived from measurements, the mean absolute error was 0.33 eV (29% of the mean size) in rev-vdW-DF2, 0.49 (43%) in r²SCAN+rVV10, 0.33 (29%) in optB88-vdW and 0.29 (25%) in RPBE. In rev-vdW-DF2, all of them were too strong. RPBE's error is mostly that of NH₃ and two alkanes, which it binds too weakly or not at all. In rev-vdW-DF2, 7 differences between them of over 0.2 eV (0.61 on average) were 25% off, and 100% had the right sign. So rev-vdW-DF2 missed our pass mark (0.2 eV and 25%, with differences under 50% off and 85% right in sign). Trends between faces are barely tested. No measured case had a halogen, a precursor or a large ligand, or was on Mo or a compound.", "In all 26 whole reactions that were checked against tabulated enthalpies (of metal halides, carbonyls and RuO₄), all four methods put the way from the gaseous precursor to the film too far uphill, by a mean 1.6 to 1.9 eV a molecule (47% to 57% of the mean size). Their spread doesn't show this error, and how it's shared among the steps is unknown.", "A random 75 early fragments were searched again, about three times as hard and from another seed. In rev-vdW-DF2 that found a state over 0.1 eV lower (3% of a mean formation energy) in 6 of them, by at most 0.8 eV. The larger ones among them had had about 50 to 65 starts on PET-MAD, where later ones have 112."], "first_starts_that_became_something_else_on_PET-MAD": {"Ti(NH2)Cl* + H*": 1}, "formation_energy_eV": {"reaction": "Ti(solid) + HCl(g) + NH3(g) → TiH(NH2)Cl* + 0.5 H2(g)", "rev-vdW-DF2": -3.52, "r²SCAN+rVV10": -3.9, "optB88-vdW": -3.75, "RPBE": -2.39, "range": "1.51 eV, 45% of their mean size (0.38 eV without RPBE)", "signs": "agree"}, "in_rev-vdW-DF2": {"bonded": "Ti to 1 N and 4 Ti; Cl to 1 Ti; H to 1 Ti; N to 1 Ti", "bonds_to_the_slab_Å": {"Ti1–N(s)": [1.92], "Ti1–Ti(s)": [2.91, 2.93, 2.99, 3.01], "Cl2–Ti(s)": [2.72], "H3–Ti(s)": [1.92], "N4–Ti(s)": [2.25]}, "own_bonds_Å": {"Ti1–Cl2": 2.32, "Ti1–H3": 1.8, "Ti1–N4": 2.02, "N4–H5": 1.02, "N4–H6": 1.03}, "bader_charge_e": -0.25, "bader_charges_e": {"Ti1": 1.57, "Cl2": -0.7, "H3": -0.53, "N4": -1.28, "H5": 0.35, "H6": 0.34}, "work_function_eV": {"clean": 3.17, "with_it": 3.34}, "d_band_centre_of_the_bonded_atoms_when_clean_eV": 0.79, "largest_move_of_a_slab_atom_Å": 0.15, "wavenumbers_cm-1": "73 103 118 131 134 278 286 382 474 544 554 568 608 1084 1386 1465 3346 3432", "poses_and_their_eV_above_it_on_the_structures_mesh": [["Ti to 1 N and 4 Ti; Cl to 1 Ti; H to 1 Ti; N to 1 Ti", 0.0], ["Ti to 1 N and 4 Ti; Cl to 1 Ti; H to 1 Ti; N to 1 Ti", 0.21], ["Ti to 2 N and 3 Ti; Cl to 1 Ti; H to 1 Ti; N to 1 N", 3.55]], "structure_Å": "Ti1 0.00 0.00 1.92; Cl2 -2.10 -0.66 2.64; H3 -0.34 1.77 1.82; N4 1.98 0.25 2.22; H5 2.60 -0.50 2.53; H6 2.28 1.12 2.68; Ti(s) -0.44 2.10 -0.06; Ti(s) 2.13 0.38 -0.02; Ti(s) -2.18 -0.49 -0.07; Ti(s) 0.41 -2.19 -0.10; N(s) -0.03 -0.04 0.00"}, "run_times": ["a search for a fragment's poses with the learned potential PET-MAD (102 atoms): 615 s on 16 vCPUs (Intel Xeon).", "relaxations with a learned potential, and not DFT (102 atoms): 25 s on one shared H100.", "rev-vdW-DF2 relaxation of a slab, 6 runs (96 to 102 atoms): 72 to 624 s each on 16 vCPUs (AMD EPYC, Intel Xeon).", "rev-vdW-DF2 single point on a slab, with a search for lower electronic states, 3 runs (96 to 102 atoms): 50 to 404 s each on 16 vCPUs (AMD EPYC, Intel Xeon).", "r²SCAN+rVV10 single point on a slab, with a search for lower electronic states, 2 runs (96 to 102 atoms): 131 to 559 s each on 16 vCPUs (AMD EPYC, Intel Xeon).", "optB88-vdW single point on a slab, with a search for lower electronic states, 2 runs (96 to 102 atoms): 105 to 175 s each on 16 vCPUs (Intel Xeon).", "RPBE single point on a slab, with a search for lower electronic states, 2 runs (96 to 102 atoms): 47 to 82 s each on 16 vCPUs (AMD EPYC, Intel Xeon).", "rev-vdW-DF2 force constants of an adsorbate by finite differences in the DFT code (102 atoms): 672 s on 16 vCPUs (Intel Xeon)."]}